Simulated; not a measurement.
{"formula": "Y3Mg2Zn", "space_group": "P4/mmm", "property": "magnetic moments under pressure", "method": {"name": "r²SCAN, from cells of slightly less and more volume with the shape and atoms relaxed, at 0 K", "program": "dft", "known_error": "In our tests of r²SCAN on three strongly magnetic metals, the net moment's fall with pressure was within 12% of the measured one in two of them, but three times too small in YFe₂, and in 29 crystals whose d ln m/d ln V was 1 or more, another meta-GGA found no magnetic order in half, and typically differed by a factor of two in the rest."}, "caution": "Some of these results are doubtful; see the notes after them.", "values": {"log_moment_slope_with_log_volume": null, "hydrostatic_bulk_modulus_GPa": null}, "structure": {"cell": {"a": 3.671, "c": 11.553}, "sites": [["Y", "1a", 0, 0, 0], ["Y", "2g", 0, 0, 0.3532], ["Mg", "2h", 0.5, 0.5, 0.1734], ["Zn", "1d", 0.5, 0.5, 0.5]], "relaxed_in": "r²SCAN", "starting_structure": "a calculated one from the Alexandria database"}, "ground_state": {"method": "r²SCAN", "program": "dft", "energy_above_hull_meV_per_atom": 6, "magnetic_order": "ferromagnetic", "kind_of_order_is_decided_in_this_method": false}, "notes_on_the_results": {"notes": ["Under pressure the cell's shape doesn't follow smoothly, so the numbers that follow may be far off, and don't count as results. With 2% less and more volume (steps of 0.02 in ln V), and the shape and atoms relaxed, in the same magnetic order, the pressure changes by +0.99 and −0.94 GPa, which is a bulk modulus of 48.3 GPa. Each 1% of volume changes a by 0.31% and c by 0.39%. The integral of the spin density's size, which is 0.14 μB per atom, changes by −3.93% when squeezed and by +3.11% when stretched, so d ln m/d ln V is 1.76. The net moment changes by −0.265 and +0.023 μB per formula unit.", "The remaining notes are on the crystal's structure and ground state.", "DFT often gives a metal weak moments that the real one lacks, so this one's may not be real."]}, "run_times": {"this_property": ["r²SCAN relaxation in a fixed cell, 7 runs (6 atoms, 588 k-points, spin-polarised): from 18 s (2 steps) to 81 s (4 steps) on 16 vCPUs (AMD EPYC), summing to 3.9 min."]}}